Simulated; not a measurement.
{"formula": "BaNiRu2O8", "space_group": "C2/m", "property": "infrared spectrum", "method": {"name": "r²SCAN+U (U = 2.4 eV on Ni), from the harmonic vibrations at Γ and the Born charges, with those charges from Berry phases, and with the electronic permittivity in HSE06", "program": "dft", "known_error": "In our tests of r²SCAN on 200 measured infrared and Raman lines of 41 crystals, half of the frequencies were within 1.6% and nine in ten within 7%, soft ones worst, but no intensity was compared with a measurement; none of those tests was on a magnet."}, "notes": ["In our tests HSE06's electronic permittivity was 5% below the measured one in MnO, and 7 to 25% below PBEsol+U's in four oxides.", "By symmetry, the optical modes are 9Ag + 6Bg, seen in Raman spectra alone; and 7Au + 11Bu, seen in infrared spectra alone.", "Only a few kinds of bond are examined in naming a mode's motion, so it may also stretch others.", "The lines are at their harmonic, transverse frequencies, and a negative one is imaginary. Stability away from Γ wasn't calculated. Intensities are areas, averaged over directions and for a mole of the formula as it's written. A relative one has the largest as 100, and is null where symmetry forbids the line. Brackets give the direction of the field that is absorbed. Only the main shares of the kinetic energy are given.", "The remaining notes are on the crystal's structure and ground state.", "r²SCAN+U can choose the wrong magnetic order, or give one to a crystal that really has none."], "caution": "Some of these results are doubtful; see the notes after them.", "values": {"infrared_active_lines": 18, "strongest_line_cm-1": null, "as_calculated_for_the_unstable_structure": {"strongest_line_cm-1": 741, "its_intensity_km_per_mol": 2166, "total_intensity_km_per_mol": 7024, "highest_polar_longitudinal_frequency_cm-1": 878, "lines": [{"frequency_cm-1": -47, "symmetry": "Au (∥ b)", "relative_intensity": 9, "raman_active": false, "kinetic_energy": "O 55%, Ba 42%"}, {"frequency_cm-1": 63, "symmetry": "Bu (⊥ b)", "relative_intensity": 2, "raman_active": false, "kinetic_energy": "Ba 71%"}, {"frequency_cm-1": 84, "symmetry": "Bg", "relative_intensity": null, "raman_active": true, "kinetic_energy": "O 84%, Ru 16%", "motion": "turns RuO₄ groups"}, {"frequency_cm-1": 99, "symmetry": "Ag", "relative_intensity": null, "raman_active": true, "kinetic_energy": "Ru 70%, O 30%", "motion": "shifts RuO₄ groups"}, {"frequency_cm-1": 117, "symmetry": "Au (∥ b)", "relative_intensity": 2, "raman_active": false, "kinetic_energy": "O 44%, Ba 25%, Ni 23%"}, {"frequency_cm-1": 121, "symmetry": "Bg", "relative_intensity": null, "raman_active": true, "kinetic_energy": "O 52%, Ru 48%", "motion": "shifts RuO₄ groups"}, {"frequency_cm-1": 123, "symmetry": "Ag", "relative_intensity": null, "raman_active": true, "kinetic_energy": "Ru 72%, O 28%", "motion": "shifts RuO₄ groups"}, {"frequency_cm-1": 127, "symmetry": "Bu (⊥ b)", "relative_intensity": 5, "raman_active": false, "kinetic_energy": "Ba 55%, Ru 22%, O 21%"}, {"frequency_cm-1": 150, "symmetry": "Au (∥ b)", "relative_intensity": 7, "raman_active": false, "kinetic_energy": "O 94%"}, {"frequency_cm-1": 169, "symmetry": "Bu (⊥ b)", "relative_intensity": 4, "raman_active": false, "kinetic_energy": "O 58%, Ru 19%, Ni 18%"}, {"frequency_cm-1": 178, "symmetry": "Bu (⊥ b)", "relative_intensity": 3, "raman_active": false, "kinetic_energy": "Ni 46%, O 33%"}, {"frequency_cm-1": 195, "symmetry": "Au (∥ b)", "relative_intensity": 17, "raman_active": false, "kinetic_energy": "O 82%, Ni 15%"}, {"frequency_cm-1": 200, "symmetry": "Bg", "relative_intensity": null, "raman_active": true, "kinetic_energy": "O 90%", "motion": "turns RuO₄ groups"}, {"frequency_cm-1": 235, "symmetry": "Au (∥ b)", "relative_intensity": 1, "raman_active": false, "kinetic_energy": "Ni 46%, Ru 31%, O 22%"}, {"frequency_cm-1": 237, "symmetry": "Ag", "relative_intensity": null, "raman_active": true, "kinetic_energy": "O 84%, Ru 16%"}, {"frequency_cm-1": 238, "symmetry": "Bu (⊥ b)", "relative_intensity": 9, "raman_active": false, "kinetic_energy": "O 58%, Ru 27%, Ni 15%", "motion": "bends RuO₄ groups"}, {"frequency_cm-1": 249, "symmetry": "Bu (⊥ b)", "relative_intensity": 6, "raman_active": false, "kinetic_energy": "O 62%, Ni 32%", "motion": "bends RuO₄ groups"}, {"frequency_cm-1": 253, "symmetry": "Bg", "relative_intensity": null, "raman_active": true, "kinetic_energy": "O 89%", "motion": "bends RuO₄ groups"}, {"frequency_cm-1": 259, "symmetry": "Ag", "relative_intensity": null, "raman_active": true, "kinetic_energy": "O 91%", "motion": "bends RuO₄ groups"}, {"frequency_cm-1": 329, "symmetry": "Ag", "relative_intensity": null, "raman_active": true, "kinetic_energy": "O 98%", "motion": "bends RuO₄ groups"}, {"frequency_cm-1": 340, "symmetry": "Bg", "relative_intensity": null, "raman_active": true, "kinetic_energy": "O 100%", "motion": "bends RuO₄ groups"}, {"frequency_cm-1": 347, "symmetry": "Bu (⊥ b)", "relative_intensity": 21, "raman_active": false, "kinetic_energy": "O 65%, Ni 34%", "motion": "stretches Ni–O"}, {"frequency_cm-1": 359, "symmetry": "Ag", "relative_intensity": null, "raman_active": true, "kinetic_energy": "O 98%", "motion": "bends RuO₄ groups"}, {"frequency_cm-1": 369, "symmetry": "Au (∥ b)", "relative_intensity": 0, "raman_active": false, "kinetic_energy": "O 95%", "motion": "bends RuO₄ groups"}, {"frequency_cm-1": 383, "symmetry": "Bu (⊥ b)", "relative_intensity": 11, "raman_active": false, "kinetic_energy": "O 75%, Ni 22%", "motion": "bends RuO₄ groups"}, {"frequency_cm-1": 736, "symmetry": "Bg", "relative_intensity": null, "raman_active": true, "kinetic_energy": "O 84%, Ru 16%", "motion": "stretches Ru–O antisymmetrically"}, {"frequency_cm-1": 741, "symmetry": "Au (∥ b)", "relative_intensity": 100, "raman_active": false, "kinetic_energy": "O 84%, Ru 16%", "motion": "stretches Ru–O antisymmetrically"}, {"frequency_cm-1": 751, "symmetry": "Bu (⊥ b)", "relative_intensity": 64, "raman_active": false, "kinetic_energy": "O 86%", "motion": "stretches Ru–O antisymmetrically"}, {"frequency_cm-1": 768, "symmetry": "Ag", "relative_intensity": null, "raman_active": true, "kinetic_energy": "O 87%", "motion": "stretches Ru–O antisymmetrically"}, {"frequency_cm-1": 791, "symmetry": "Bu (⊥ b)", "relative_intensity": 53, "raman_active": false, "kinetic_energy": "O 89%", "motion": "stretches Ru–O"}, {"frequency_cm-1": 820, "symmetry": "Ag", "relative_intensity": null, "raman_active": true, "kinetic_energy": "O 86%", "motion": "stretches Ru–O antisymmetrically"}, {"frequency_cm-1": 855, "symmetry": "Bu (⊥ b)", "relative_intensity": 11, "raman_active": false, "kinetic_energy": "O 97%", "motion": "stretches Ru–O"}, {"frequency_cm-1": 856, "symmetry": "Ag", "relative_intensity": null, "raman_active": true, "kinetic_energy": "O 97%", "motion": "stretches Ru–O"}]}}, "structure": {"cell": {"a": 8.417, "b": 5.719, "c": 7.724, "beta": 95.92}, "sites": [["Ba", "2a", 0, 0, 0], ["Ni", "2c", 0, 0, 0.5], ["Ru", "4i", 0.3833, 0, 0.7008], ["O", "4i", 0.2362, 0, 0.5238], ["O", "4i", 0.3117, 0, 0.9087], ["O", "8j", -0.0007, 0.2408, 0.3038]], "relaxed_in": "r²SCAN+U (U = 2.4 eV on Ni)", "starting_structure": "a calculated one from the Alexandria database"}, "ground_state": {"method": "r²SCAN+U", "program": "dft", "energy_above_hull_meV_per_atom": 88, "magnetic_order": "antiferromagnetic"}, "notes_on_the_results": {"notes": ["No line or strength counts as a value, since the structure is unstable.", "The Born charges, as means over directions and each element's atoms, are 3.00 for Ba, 2.46 for Ni, 3.94 for Ru and −1.67 for O. A line's dipole needn't follow from the mean Born charges, since their principal values run from 2.42 to 3.57 for Ba, from 1.79 to 3.10 for Ni and from −3.33 to −0.73 for O.", "An imaginary frequency means that in r²SCAN+U the crystal would distort along that vibration. Moving the atoms along the vibration at 47i cm⁻¹ would lower the space group to C2.", "The remaining notes are on the crystal's structure and ground state.", "The crystal has moments on Ru, which has no U, and in our tests on such compounds the gap in r²SCAN+U was typically a third of HSE06's.", "The ground state leaves out spin–orbit coupling, which is strong on Ru, and can change or remove the moments, and with them the order and any gap."]}, "run_times": {"this_property": ["r²SCAN+U finite-difference Γ-point phonons with their ground state (24 atoms, 64 k-points, spin-polarised): 13 min on 16 vCPUs (Intel Xeon).", "r²SCAN+U single point with Berry-phase polarisation, 23 runs (24 atoms, 192 k-points, spin-polarised): 38 s to 5.0 min each on 16 vCPUs, summing to 52 min.", "HSE06 single point (24 atoms, 24 k-points, spin-polarised): 97 s on 16 vCPUs (Intel Xeon).", "HSE06 DFPT permittivity and Born charges with their ground state (24 atoms, 24 k-points, further k-points of its own for the field's response, spin-polarised): 20 min on 32 vCPUs (Intel Xeon).", "Together these used 28 vCPU-hours."]}}